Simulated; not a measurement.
{"formula": "Bi2O(SO4)2", "space_group": "P-1", "property": "vacancy", "of": {"defect": "Bi vacancy", "site": ["Bi", "2i", 0.3195, 0.7034, 0.6257], "charge": 0}, "method": {"name": "r²SCAN supercell, relaxed in a fixed cell", "program": "dft", "known_error": "In 25 pure metals the vacancy's energy was 0.3 eV from the measured one on average and up to 1.1 eV off, and five vacancies other than O's in compounds with a gap were 0.2 to 1.1 eV too low; no alloy or metallic compound was checked, and of magnetic compounds only two oxides, whose O vacancies were 0.3 and 0.9 eV too high."}, "notes": ["It is in a supercell of 156 atoms that repeats every 13.1 Å.", "In the compound the chemical potential of Bi is at most its element's, and wherever it is lower, the vacancy costs less by as much.", "Only the neutral defect was calculated, though in a crystal with a gap a charged one may cost less.", "An element's sites are numbered in the order in which the structure lists them.", "The values leave out spin–orbit coupling.", "The remaining notes are on the crystal's structure and ground state.", "With spin–orbit coupling a gap in r²SCAN is usually too narrow, so it needn't be nearer the real one than the gap without."], "caution": "Some of these results are doubtful; see the notes after them.", "values": {"formation_energy_with_its_atom_put_in_its_element_eV": 7.14, "the_same_with_no_atom_moved_eV": 9.4, "element_as": "rhombohedral Bi (space group R-3m)", "change_of_net_moment_muB": 1.0}, "structure": {"cell": {"a": 6.752, "b": 11.268, "c": 14.283, "alpha": 79.68, "beta": 88.19, "gamma": 89.53}, "sites": [["Bi", "2i", 0.1561, 0.0062, 0.3629], ["Bi", "2i", 0.1679, 0.4571, 0.8447], ["Bi", "2i", 0.2242, 0.1359, 0.8696], ["Bi", "2i", 0.2493, 0.3676, 0.6217], ["Bi", "2i", 0.321, 0.2688, 0.0888], ["Bi", "2i", 0.3195, 0.7034, 0.6257], ["S", "2i", 0.1844, 0.8133, 0.8141], ["S", "2i", 0.2005, 0.314, 0.3298], ["S", "2i", 0.2562, 0.6675, 0.401], ["S", "2i", 0.263, 0.9462, 0.1152], ["S", "2i", 0.3176, 0.5728, 0.0793], ["S", "2i", 0.3354, 0.0822, 0.5839], ["O", "2i", 0.0215, 0.7765, 0.8841], ["O", "2i", 0.0411, 0.2915, 0.404], ["O", "2i", 0.0951, 0.5971, 0.3708], ["O", "2i", 0.1068, 0.8897, 0.0689], ["O", "2i", 0.1071, 0.8706, 0.7199], ["O", "2i", 0.1293, 0.3758, 0.2386], ["O", "2i", 0.1633, 0.6255, 0.1334], ["O", "2i", 0.1832, 0.7876, 0.4147], ["O", "2i", 0.1959, 0.0097, 0.5352], ["O", "2i", 0.1947, 0.3043, 0.7694], ["O", "2i", 0.1811, 0.9776, 0.206], ["O", "2i", 0.2153, 0.1269, 0.6594], ["O", "2i", 0.2266, 0.4677, 0.042], ["O", "2i", 0.2326, 0.2783, 0.9486], ["O", "2i", 0.2533, 0.5237, 0.6871], ["O", "2i", 0.2906, 0.1943, 0.3148], ["O", "2i", 0.2959, 0.703, 0.7941], ["O", "2i", 0.3245, 0.06, 0.0509], ["O", "2i", 0.3233, 0.8918, 0.8497], ["O", "2i", 0.327, 0.6018, 0.4952], ["O", "2i", 0.3646, 0.3808, 0.3634], ["O", "2i", 0.3842, 0.6607, 0.9955], ["O", "2i", 0.4159, 0.1832, 0.5157], ["O", "2i", 0.4225, 0.6781, 0.3308], ["O", "2i", 0.4301, 0.8624, 0.135], ["O", "2i", 0.4826, 0.5243, 0.1399], ["O", "2i", 0.4943, 1.0007, 0.6275]], "relaxed_in": "r²SCAN", "starting_structure": "a measured one from the Crystallography Open Database"}, "ground_state": {"method": "r²SCAN", "program": "dft", "energy_above_hull_meV_per_atom": 0, "magnetic_order": "none"}, "notes_on_the_results": {"notes": ["Of the sites that DFT relaxed, the cheapest is Bi6.", "Relaxing moves the nearest atoms: 5 O by between 0.10 Å inwards and 0.12 Å outwards. That counts only the distance from the site, and the whole move is up to 1.55 Å. The distances that shorten by 0.4 Å or more, to under 3.6 Å, are 1 O–O from 2.83 to 1.30 Å, 1 O–S from 4.11 to 2.60 Å, 1 Bi–O from 3.91 to 3.47 Å, 1 O–S from 4.22 to 3.53 Å, 1 O–O from 4.54 to 2.91 Å, 1 O–O from 4.44 to 3.07 Å and 4 more, which may include new bonds.", "The crystal's gap in r²SCAN is 4.37 eV, and the vacancy leaves 1.0 empty states in it, about 2.0 eV above the valence band. Further empty levels lie down to about 0.2 eV under the conduction band, and its filled levels lie up to about 0.1 eV above the valence band.", "Many real oxides, nitrides and halides trap a hole on one or two anions beside a cation's vacancy, and a functional without exact exchange tends to spread it. So such a vacancy's empty levels may lie much deeper in the gap, and nothing here shows that it is a shallow acceptor.", "A learned potential (PET-OMat) gave DFT its first guesses. It also pushed the atoms around this vacancy to look for other minima, and the lowest that it reached in that way led DFT to a higher form. Eight further starting structures for DFT, on one of the sites, had a new bond between two of the vacancy's anions, or one anion moved into the empty site. One of the first kind gave the lowest form. Such a starting structure might lower another site too. Also relaxed: Bi6 from a starting structure with bonded anions, 0.09 eV higher (its largest move is O's 2.13 Å, its shortest new contact is O–O at 1.31 Å and its highest filled level lies about 0.4 eV above the valence band); Bi6 from a pushed guess, 0.18 eV higher (its largest move is O's 1.76 Å and its shortest new contact is O–O at 1.31 Å); Bi6 from a starting structure with an anion in the empty site, 0.41 eV higher (its largest move is O's 0.99 Å and its shortest new contact is O–O at 1.30 Å); Bi1, 1.41 eV higher; Bi6 from its first guess, 1.88 eV higher. Further sites were relaxed only with that potential, which puts Bi2 higher, though it can misrank them, but can't rule out Bi3, Bi5 and Bi4.", "The remaining notes are on the crystal's structure and ground state.", "The ground state's band edges weren't searched for again with spin–orbit coupling, so its gap with that may be too wide.", "Without spin–orbit coupling, a wide gap in r²SCAN of an oxide of Bi is typically within about 10% of the measured edge of absorption."]}, "run_times": {"this_property": ["Choice of a supercell: 2 s on 16 vCPUs (AMD EPYC).", "The learned potential PET-OMat, relaxations of a supercell with a vacancy (155 atoms, 6 defect positions): 20 min on 16 vCPUs (AMD EPYC).", "r²SCAN relaxation in a fixed cell, 27 runs (4 k-points): from 92 s (156 atoms, 8 steps) to 6.3 min (155 atoms, spin-polarised, 11 steps) on 16 vCPUs, summing to 1.7 h.", "r²SCAN single point, 36 runs: from 20 s (78 atoms, 16 k-points) to 2.5 min (155 atoms, 4 k-points, spin-polarised) on 16 vCPUs (AMD EPYC), summing to 56 min.", "Together these used 47 vCPU-hours.", "Its runs, timed or not, include those on the perfect crystal, but not any shared ones behind its element's energy."]}}